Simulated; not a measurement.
{"formula": "Ti3RuTe6", "space_group": "R-3", "property": "magnetic ground state among collinear orders", "method": {"name": "r²SCAN", "program": "dft", "known_error": "On metals with no moment on V to Ni or in an f shell in our tests, it told rightly whether a magnet has a net moment or is an antiferromagnet in 4 of 7, gave moments to 7 of 18 that have no magnetic order, and made weak magnets' moments several times too large. Its competing phases and elements may have used any of our builds. Put on one zero, their energies agreed within 0.13 meV per atom in nine of ten, but about one magnetic run in fifty ended in another state."}, "notes": ["The moments are spins alone, and a site's is that within a sphere whose radius is about 0.4 of its atom's shortest bond.", "A label such as Ti1 counts that element's sites, in the structure's order.", "The values with spin–orbit coupling rest on a further run, with no atom moved and the spins started along c. All the others leave it out.", "The polarisation is averaged over about 0.1 eV.", "r²SCAN can give a metal moments that are too large, or that the real one lacks, and can choose the wrong order."], "caution": "Some of these results are doubtful; see the notes after them.", "structure": {"cell": {"a": 6.7, "c": 18.87}, "sites": [["Ti", "3a", 0, 0, 0], ["Ti", "6c", 0, 0, 0.3349], ["Ru", "3b", 0, 0, 0.5], ["Te", "18f", 0.0002, 0.3372, 0.4216]], "relaxed_in": "r²SCAN", "starting_structure": "a calculated one from the Open Quantum Materials Database"}, "values": {"magnetic_order": "ferromagnetic", "kind_of_order_is_decided_in_this_method": true, "net_moment_μB_per_formula_unit": 1.9, "magnetisation_T": 0.091, "site_moments_μB": {"Ti1": 0.68, "Ti2": 0.52, "Ru": 0.18, "Te": -0.05}, "spin_polarisation_at_fermi_level_percent": 23, "with_spin_orbit": {"sizes_of_spin_moments_μB": {"Ti": {"from": 0.53, "to": 0.68}, "Ru": 0.19}, "net_spin_moment_μB_per_formula_unit": 1.95}, "without_it_on_the_same_k_points": {"sizes_of_spin_moments_μB": {"Ti": {"from": 0.52, "to": 0.67}, "Ru": 0.2}, "net_spin_moment_μB_per_formula_unit": 1.92}, "list_of_orders": [{"order": "parallel spins", "energy_meV_per_magnetic_atom": 0}, {"order": "spins opposed in 1/3 of the Ti1–Ti2 pairs at 3.87 Å, all of the Ti2–Ti2 pairs at 6.23 Å and 2/3 of the Ti1–Ti1 pairs at 6.70 Å (0.2 to 0.5 μB on Ti)", "energy_meV_per_magnetic_atom": 12.0}, {"order": "spins opposed in none of the Ti1–Ti2 pairs at 3.87 Å, all of the Ti2–Ti2 pairs at 6.23 Å and none of the Ti1–Ti1 pairs at 6.70 Å (0.3 μB on Ti)", "energy_meV_per_magnetic_atom": 12.7}]}, "ground_state": {"method": "r²SCAN", "program": "dft", "energy_above_hull_meV_per_atom": 65}, "notes_on_the_results": {"notes": ["By their coarse meshes of k-points, the list's energies can be several meV off.", "This is the lowest state found from 12 collinear starts. The list's distances and energies, per Ti, are from rougher runs with fewer k-points, on the structure relaxed from parallel spins. With the two compared states relaxed and with the full k-points, the best other state (spins opposed in none of the Ti1–Ti2 pairs at 3.87 Å, all of Ti2–Ti2 at 6.23 Å and none of Ti1–Ti1 at 6.70 Å) lies 11.5 meV per Ti higher. The list leaves out further states, from +13.5 up."]}}